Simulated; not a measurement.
{"formula": "Sn5Se4S", "space_group": "C2/m", "property": "lattice thermal conductivity", "of": {"temperature_K": 600}, "method": {"name": "the phonons' Boltzmann equation by relaxation times, with three-phonon and isotope scattering but none by electrons, and wave-like tunnelling between branches, on forces from r²SCAN+rVV10", "program": "The DFT code and phono3py 4.13, with our own scripts for the force constants", "known_error": "In our tests near 300 K, some in PBEsol, crystals that were too anharmonic for this method or had imaginary modes came out at 0.3 to 4 times the measured value."}, "notes": ["Se and S are ordered here on sites with like surroundings, over which a real sample may mix them at random. The conductivity is the ordered model's. Scattering by disorder is left out, so the disordered alloy's may be several times lower, above all where it mixes unlike masses.", "An element's sites are numbered in the order in which the structure lists them.", "The supercells' electrons are smeared by 0.2 eV, which weakens any anomaly that comes from the Fermi surface.", "The values leave out spin–orbit coupling.", "The remaining notes are on the crystal's structure and ground state.", "The ground state's two gaps alone don't show whether spin–orbit coupling has inverted the bands."], "caution": "Some of these results are doubtful; see the notes after them.", "structure": {"cell": {"a": 13.944, "b": 4.203, "c": 10.289, "beta": 119.44}, "sites": [["Sn", "2a", 0, 0, 0], ["Sn", "4i", 0.1976, 0, 0.7944], ["Sn", "4i", 0.4035, 0, 0.5957], ["Se", "4i", 0.1979, 0, 0.3031], ["Se", "4i", 0.3973, 0, 0.0976], ["S", "2c", 0, 0, 0.5]], "relaxed_in": "r²SCAN+rVV10", "starting_structure": "a calculated one from the Alexandria database"}, "values": {"conductivity_W_per_m_K": null}, "ground_state": {"method": "r²SCAN+rVV10", "program": "dft", "energy_above_hull_meV_per_atom": 54, "magnetic_order": "none"}, "notes_on_the_results": {"notes": ["The conductivity isn't settled, since the fitted force constants give imaginary phonons, among them one of 30i cm⁻¹ at Γ, with 48% of its kinetic energy on Se (28% on Se2 and 20% on Se1), 38% on Sn (27% on Sn2) and 13% on S, so the crystal may be unstable at 0 K in this method, though the error from the fit or the k-points can be as large in a soft mode.", "With the imaginary modes simply left out, phono3py gives 0.55 W/(m K) at 600 K, as a mean over directions. That is by relaxation times and tunnelling, and without four-phonon scattering. It may be far off, and counts as no value. In our test in DFT, five real crystals with modes of up to 110i cm⁻¹ came out at 0.3 to 1.9 times their measured conductivities.", "In r²SCAN+rVV10 the crystal has no gap, or one of under 0.1 eV. Heat that electrons carry, which is most of a good metal's, is left out, and so is their scattering of phonons. In our test, InAs, InSb and black phosphorus, whose calculated gaps are under 0.1 eV, came within 13% of their measured conductivities. Cu, TiC and θ-TaN came within 15% of the lattice's part in published calculations that have that scattering, but W was 4 times as high. Al was about 2 to 3.5 times as high as published even without it. TiN, HfN, TaC and NbC, which were checked for their high values, were 4 to 9 times as high as published lattice parts.", "Its harmonic spectrum, by frozen waves, leaves it unsettled whether any mode is imaginary. The lowest came out at 45i cm⁻¹ at Γ. This metal's bands cross so steeply that the k-mesh of its ground state shows a gap. In our test on such a metal, KMo₃Se₃, a strongly imaginary mode vanished with three times the k-points along its chains.", "The remaining notes are on the crystal's structure and ground state.", "The ground state's bands, in r²SCAN+rVV10, touch or overlap only slightly, and that functional can close a real gap."]}, "run_times": {"this_property": ["Drawing of randomly displaced supercells: 1 s on 4 vCPUs (Intel Xeon).", "r²SCAN+rVV10 single point, 146 runs: from 11 s (30 atoms, 24 k-points) to 63 s (50 atoms, 40 k-points) on 16 vCPUs, summing to 71 min.", "phono3py, harmonic phonons, after a fit of force constants to given forces (10 atoms, 1,050 q-points): 51 s on 16 vCPUs (AMD EPYC).", "phono3py, phonon Boltzmann transport by relaxation times with three-phonon scattering, after a fit of force constants to given forces (10 atoms, 1,050 q-points): 4.0 min on 16 vCPUs (AMD EPYC).", "Together these used 20 vCPU-hours."]}}